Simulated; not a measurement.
{"formula": "KRu2O8", "space_group": "C2/m", "property": "plasma frequency and Fermi velocity", "method": {"name": "r²SCAN", "program": "The DFT code and BoltzTraP2 26.3.1", "known_error": "In our tests on 28 metals, its plasma frequencies missed the measured ones by 13% in the median and were mostly too high, most of all in the magnets Fe and FeSn, at 1.7 and 2.6 times the measured."}, "notes": ["BoltzTraP2 interpolated the bands from 896 irreducible k-points. The sums over the Fermi surface are at 300 K, without spin–orbit coupling. The plasma frequency is Drude's, unscreened. All electrons are taken to have one mean free path λ, which isn't calculated. Correlations that make electrons heavier are left out.", "These are the figures of the magnetic order that is given, and can change much with that order.", "The remaining notes are on the crystal's structure and ground state.", "Without a U, r²SCAN can turn an insulating oxide or halide with moments into a metal.", "r²SCAN can give a metal moments that are too large, or that the real one lacks, and can choose the wrong order."], "structure": {"cell": {"a": 10.837, "b": 5.48, "c": 6.82, "beta": 112.43}, "sites": [["K", "2a", 0, 0, 0], ["Ru", "4i", 0.2108, 0, 0.6973], ["O", "4i", 0.1602, 0, 0.4269], ["O", "4i", 0.3804, 0, 0.812], ["O", "8j", 0.1485, 0.2484, 0.7774]], "relaxed_in": "r²SCAN", "starting_structure": "a calculated one from the Alexandria database"}, "values": {"plasma_frequency_eV": 0.78, "rms_fermi_velocity_1e5_m_per_s": 0.82, "resistivity_times_mean_free_path_1e-16_ohm_m2": 69.5, "lowest_plasma_frequency_eV": 0.63, "highest_plasma_frequency_eV": 0.89, "resistivity_times_mean_free_path_along_best_axis_1e-16_ohm_m2": 59.1, "resistivity_times_mean_free_path_along_worst_axis_1e-16_ohm_m2": 99.9, "spin_polarisation_of_current_percent": 100}, "ground_state": {"method": "r²SCAN", "program": "dft", "energy_above_hull_meV_per_atom": 57, "magnetic_order": "ferromagnetic"}, "notes_on_the_results": {"notes": ["The plasma frequency is 0.89 eV along b, 0.81 at 10° from c and 0.63 at 10° from the normal to the bc plane, with a root mean square of 0.78.", "The resistivity times λ is 59.1 × 10⁻¹⁶ Ω m² along b, 61.6 at 10° from c and 99.9 at 10° from the normal to the bc plane, with a harmonic mean of 69.5.", "The mean plasma frequency is 0.78 eV for the majority spin and 0.00 eV for the minority spin, which add in squares. In these sums the two spins have 0.60 and 0.00 states per eV and atom. With one relaxation time, the current's spin polarisation is 100%, in favour of the majority spin.", "The remaining notes are on the crystal's structure and ground state.", "The ground state's Fermi level lies about 0.2 eV above a gap of about 2.5 eV, with 1 electron between them for every 11 atoms."]}, "run_times": {"this_property": ["r²SCAN single point with band energies, 5 runs (11 atoms, 480 k-points, spin-polarised): from 33 s (bands at 134 k-points) to 89 s (bands at 896 k-points) on 16 vCPUs (Intel Xeon), summing to 4.7 min.", "BoltzTraP2, band interpolation and Boltzmann transport, 3 runs (11 atoms, 7 bands): from 4 s (134 irreducible k-points) to 7 s (896 irreducible k-points) on 4 vCPUs (AMD EPYC), summing to 15 s.", "Together these used 76 vCPU-minutes."]}}